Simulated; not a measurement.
{"formula": "C9H16B9NO", "space_group": "P-1", "property": "relaxed structure and formation energy", "method": {"name": "r²SCAN+rVV10", "program": "dft", "known_error": "On molecular and organic crystals with hydrogen in our tests, none with a Hubbard U, it put 14 formation energies 0.1 eV per atom below their measured enthalpies, and made volumes 5% too small, on average. Its competing phases and elements may have used any of our builds. Put on one zero, their energies agreed within 0.13 meV per atom in nine of ten, but about one magnetic run in fifty ended in another state."}, "notes": ["The hull is built from a list of measured and predicted phases of these elements, in the same method. Most of those were relaxed by a learned potential and then loosely by DFT, which in a few left the potential's cell as it was.", "The formation energy leaves out zero-point energy, which matters with so much hydrogen, and in our tests those of compounds rich in N–H bonds lay 0.06 to 0.19 eV per atom below their measured enthalpies.", "The cohesive energy is relative to free atoms, and not to free molecules.", "An organic compound can lie far above the hull and still keep, since its bonds change only over high barriers.", "The groups are judged by their atoms' distances, and leave out bonds to metals.", "A label such as C1 counts that element's sites, in the structure's order.", "The formation energy is relative to graphite, H₂ molecules, α-rhombohedral B, O₂ molecules and N₂ molecules.", "Our list of phases has no other structure of this formula, so none was compared.", "In a crystal of molecules, the gap in r²SCAN+rVV10 was typically 35 to 45% narrower than by G₀W₀ in our tests."], "values": {"formation_energy_eV_per_atom": -0.15, "energy_above_hull_meV_per_atom": 229, "cohesive_energy_eV_per_atom": 4.9, "band_gap_eV": 3.08, "gap_is_direct": false, "least_direct_gap_eV": 3.1, "density_g_per_cm3": 1.32, "volume_Å3_per_atom": 8.78, "magnetic_order": "none", "covalent_groups_of_non_metals_per_formula_unit": {"C9H16B9NO": 1}, "dimensions_of_bonding": 0, "is_polar": false, "nearest_neighbours_Å": {"H–N": 1.01, "C–H": 1.08, "H–B": 1.19, "C–O": 1.31, "C–C": 1.38, "B–N": 1.51}, "neighbours": {"C1 and C2": "1 H at 1.08 Å, 1 C at 1.56 Å and 3 B at 1.59 to 1.73 Å", "C3": "1 O at 1.31 Å, 1 N at 1.32 Å and 1 C at 1.45 Å", "C4, C5, C6, C8 and C9": "1 H at 1.08 to 1.09 Å and 2 C at 1.38 to 1.40 Å (C–C–C 120°)", "C7": "3 C (2 at 1.40 and 1 at 1.45 Å)", "H1, H7, H9, H10, H12, H14 and H15": "1 C at 1.08 to 1.09 Å", "H2, H3, H4, H5, H8, H13 and H16": "1 B at 1.19 Å", "H6": "1 N at 1.01 Å", "H11": "2 B at 1.26 and 1.46 Å (85° apart)", "B1": "1 H at 1.19 Å, 1 C at 1.60 Å and 3 B (1 at 1.75, 1 at 1.79 and 1 at 1.83 Å)", "B2 and B5": "1 H at 1.19 Å and 5 B at 1.72 to 1.82 Å", "B3": "1 H at 1.19 Å, 2 C at 1.70 and 1.73 Å and 3 B (1 at 1.75, 1 at 1.76 and 1 at 1.77 Å)", "B4 and B7": "1 H at 1.19 Å, 1 C at 1.72 Å and 4 B at 1.72 to 1.82 Å", "B6": "1 N at 1.51 Å and 5 B at 1.74 to 1.82 Å", "B8": "1 H at 1.26 Å, 1 O at 1.49 Å and 4 B at 1.75 to 1.84 Å", "B9": "2 H at 1.19 and 1.46 Å, 1 C at 1.59 Å and 3 B (1 at 1.77, 1 at 1.82 and 1 at 1.84 Å)", "O": "1 C at 1.31 Å and 1 B at 1.49 Å (C–O–B 112°)", "N": "1 H at 1.01 Å, 1 C at 1.32 Å and 1 B at 1.51 Å (C–N–B 112°)"}, "lowest_mixture_of_other_formulas": [{"formula": "CH4", "space_group": "I-43m", "share_of_atoms": 0.556, "formation_energy_eV_per_atom": -0.258, "structure_is_from": "the Materials Project"}, {"formula": "B6O", "space_group": "R-3m", "share_of_atoms": 0.194, "formation_energy_eV_per_atom": -0.763, "structure_is_from": "the Materials Project"}, {"formula": "C", "share_of_atoms": 0.125}, {"formula": "B4C", "space_group": "Cm", "share_of_atoms": 0.069, "formation_energy_eV_per_atom": -0.13, "structure_is_from": "the Materials Project"}, {"formula": "BN", "space_group": "P6_3/mmc", "share_of_atoms": 0.056, "formation_energy_eV_per_atom": -1.409, "structure_is_from": "the Materials Project"}], "energy_above_that_mixture_meV_per_atom": 229}, "structure": {"cell": {"a": 6.534, "b": 10.076, "c": 10.051, "alpha": 91.6, "beta": 92.28, "gamma": 106.9}, "sites": [["C", "2i", 0.0501, 0.3064, 0.3946], ["C", "2i", 0.1977, 0.4445, 0.3441], ["C", "2i", 0.3105, 0.2308, 0.9593], ["C", "2i", 0.32, 0.9022, 0.2426], ["C", "2i", 0.353, 0.2203, 0.7143], ["C", "2i", 0.3757, 0.8727, 0.371], ["C", "2i", 0.4098, 0.1912, 0.8436], ["C", "2i", 0.4285, 0.8721, 0.1357], ["C", "2i", 0.4594, 0.1874, 0.6074], ["H", "2i", 0.0274, 0.3082, 0.5009], ["H", "2i", 0.0149, 0.0578, 0.3671], ["H", "2i", 0.1387, 0.6043, 0.1654], ["H", "2i", 0.1183, 0.9053, 0.9246], ["H", "2i", 0.1616, 0.5165, 0.6223], ["H", "2i", 0.1929, 0.3762, 0.8771], ["H", "2i", 0.1925, 0.9494, 0.226], ["H", "2i", 0.2643, 0.6382, 0.9194], ["H", "2i", 0.2235, 0.2659, 0.6967], ["H", "2i", 0.2645, 0.527, 0.4187], ["H", "2i", 0.3639, 0.292, 0.2749], ["H", "2i", 0.2932, 0.8986, 0.455], ["H", "2i", 0.3446, 0.8209, 0.6711], ["H", "2i", 0.3854, 0.8938, 0.0355], ["H", "2i", 0.4122, 0.2071, 0.5069], ["H", "2i", 0.5021, 0.4893, 0.1948], ["B", "2i", 0.0473, 0.1661, 0.3145], ["B", "2i", 0.0511, 0.8115, 0.8447], ["B", "2i", 0.071, 0.583, 0.6829], ["B", "2i", 0.1055, 0.4868, 0.1937], ["B", "2i", 0.1251, 0.6537, 0.8477], ["B", "2i", 0.1283, 0.347, 0.0957], ["B", "2i", 0.1731, 0.7643, 0.7099], ["B", "2i", 0.2312, 0.2307, 0.1828], ["B", "2i", 0.3311, 0.4184, 0.2221], ["O", "2i", 0.3307, 0.1739, 0.0728], ["N", "2i", 0.205, 0.324, 0.96]], "relaxed_in": "r²SCAN+rVV10", "before_relaxation": {"source": "a measured one from the Crystallography Open Database", "space_group": "P-1", "cell": {"a": 6.706, "b": 10.283, "c": 10.284, "alpha": 90.95, "beta": 90.96, "gamma": 105.75}, "sites": [["C", "2i", 0.0398, 0.301, 0.3903], ["C", "2i", 0.1889, 0.4347, 0.3405], ["C", "2i", 0.3089, 0.2355, 0.9616], ["C", "2i", 0.3368, 0.8987, 0.2447], ["C", "2i", 0.3498, 0.2261, 0.7226], ["C", "2i", 0.3941, 0.8693, 0.3676], ["C", "2i", 0.406, 0.196, 0.8465], ["C", "2i", 0.4369, 0.8669, 0.1377], ["C", "2i", 0.4493, 0.1928, 0.6155], ["H", "2i", 0.01, 0.305, 0.485], ["H", "2i", 0.026, 0.069, 0.358], ["H", "2i", 0.12, 0.5868, 0.1619], ["H", "2i", 0.1245, 0.8945, 0.9072], ["H", "2i", 0.166, 0.5273, 0.6381], ["H", "2i", 0.1892, 0.3717, 0.8978], ["H", "2i", 0.2306, 0.9401, 0.2339], ["H", "2i", 0.2433, 0.6371, 0.91], ["H", "2i", 0.245, 0.2687, 0.7114], ["H", "2i", 0.25, 0.509, 0.415], ["H", "2i", 0.308, 0.257, 0.272], ["H", "2i", 0.3268, 0.8914, 0.4396], ["H", "2i", 0.3309, 0.814, 0.6869], ["H", "2i", 0.399, 0.8877, 0.0548], ["H", "2i", 0.4108, 0.2122, 0.5323], ["H", "2i", 0.479, 0.481, 0.195], ["B", "2i", 0.0433, 0.1674, 0.3111], ["B", "2i", 0.0454, 0.8072, 0.8447], ["B", "2i", 0.0721, 0.5867, 0.6849], ["B", "2i", 0.1038, 0.4837, 0.1961], ["B", "2i", 0.1191, 0.6515, 0.8453], ["B", "2i", 0.13, 0.3495, 0.0984], ["B", "2i", 0.171, 0.7613, 0.7122], ["B", "2i", 0.2293, 0.2331, 0.1803], ["B", "2i", 0.3204, 0.414, 0.2201], ["O", "2i", 0.3282, 0.1775, 0.0718], ["N", "2i", 0.2088, 0.3275, 0.965]]}}, "measured": ["Measured at 290 K: a = 6.706 Å, b = 10.283 Å, c = 10.284 Å, α = 90.95°, β = 90.96° and γ = 105.75° (Zhang et al., Chemical Communications, 2018; COD 7122727). The relaxed volume is 7.3% smaller. In the measured cell, the relaxed fractional coordinates put every atom but H within 0.15 Å of its measured place, and every H within 0.45 Å. A measured place of H is often rough, above all where it was found with X-rays, which hardly see H and put it too near the atom that it is bonded to."], "notes_on_the_results": {"notes": ["DFT reaches this structure both by itself and after a learned potential has taken the relaxation's first steps. No distortion of lower symmetry was looked for, except any that an order of spins or orbitals brings, so the crystal may be unstable against one.", "Its volume ends 7% smaller than in the measured structure from which it began. The calculation leaves out thermal and zero-point expansion.", "The strongest bonds, judged by their lengths, form separate C₉H₁₆B₉ON groups, and the shortest contact between those is H–H at 2.07 Å. Between atoms other than H it is C–O at 3.25 Å.", "No moments survive from a start with parallel spins.", "The band gap is indirect, from the zone-boundary point k = (−0.5, 0.5, 0.5) to the zone-boundary point k = (0.5, 0, 0). The least direct gap lies at a point near k = (0.49, −0.37, 0.24). Here k is in the reciprocal axes of the conventional cell."]}, "run_times": {"relaxation_and_ground_state": ["The learned potential PET-MAD, first guess at the structure, which DFT may not use (72 atoms): 52 s on 4 vCPUs (AMD EPYC).", "r²SCAN+rVV10 single point, 2 runs (72 atoms, 18 k-points, spin-polarised): 19 to 28 s each on 16 vCPUs (Intel Xeon).", "r²SCAN+rVV10 relaxation, 4 runs (72 atoms): from 16 s (16 k-points, 2 steps) to 60 s (18 k-points, 14 steps) on 16 vCPUs, summing to 2.1 min.", "r²SCAN+rVV10 single point with band energies, 2 runs (72 atoms, 16 k-points): 14 s (bands at 60 k-points) and 21 s (bands at 96 k-points) on 16 vCPUs (AMD EPYC).", "Together these used 59 vCPU-minutes."]}}